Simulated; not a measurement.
{"formula": "KAsSeS", "space_group": "Cc", "property": "electric field gradients and quadrupole couplings", "method": {"name": "r²SCAN+rVV10", "program": "dft", "known_error": "In our tests on 74 crystals, 83 quadrupole couplings of various elements lay typically 10% from the measured ones, and within 25% four times in five, though small ones can be far off."}, "notes": ["The gradients are for atoms at rest. Vzz is the tensor's principal value of largest size. A coupling is the size of eQVzz/h, for the isotope's tabulated quadrupole moment Q (Stone, IAEA, INDC(NDS)-0833, 2021).", "The remaining notes are on the crystal's structure and ground state.", "The gap in r²SCAN+rVV10 is typically 20 to 30% too narrow, by our tests."], "caution": "The crystal's structure or ground state is in some doubt; see the notes after the results.", "structure": {"cell": {"a": 12.925, "b": 6.184, "c": 6.066, "beta": 106.03}, "sites": [["K", "4a", 0, 0.2374, 0], ["As", "4a", 0.2282, 0.2895, 0.651], ["Se", "4a", 0.2709, 0.3328, 0.0742], ["S", "4a", 0.0555, 0.2649, 0.5334]], "relaxed_in": "r²SCAN+rVV10", "starting_structure": "a calculated one, made by putting other elements into a structure from the Materials Project or the Crystallography Open Database and relaxing it with the learned potential PET-OMat"}, "values": {"sites": {"K": {"Vzz_1e21_V_per_m2": 1.98, "asymmetry": 0.42, "isotope": "39K", "quadrupole_coupling_size_MHz": 2.89, "highest_NQR_line_MHz": 1.49}, "As": {"Vzz_1e21_V_per_m2": -21.3, "asymmetry": 0.34, "Vzz_axis": "at 36° to its shortest bond (to S)", "isotope": "75As", "quadrupole_coupling_size_MHz": 160, "highest_NQR_line_MHz": 81.5}, "Se": {"Vzz_1e21_V_per_m2": -39.9, "asymmetry": 0.51}, "S": {"Vzz_1e21_V_per_m2": 17.7, "asymmetry": 0.07, "isotope": "33S", "quadrupole_coupling_size_MHz": 29.8, "highest_NQR_line_MHz": 14.9}}}, "ground_state": {"method": "r²SCAN+rVV10", "program": "dft", "energy_above_hull_meV_per_atom": 7, "magnetic_order": "none"}, "notes_on_the_results": {"notes": ["By Löwdin's projections, As's p orbital along the axis of Vzz holds 1.14 electrons, and the two across it 0.87 each on average. These counts move charge from anions to cations, so they compare only between sites with like neighbours, and to about 0.03 electron. In our tests such counts followed large changes of a gradient, but not always those of about 10%.", "The remaining notes are on the crystal's structure and ground state.", "The crystal's relaxation moved far from the starting structure."]}, "run_times": {"this_property": ["r²SCAN+rVV10 single point with electric field gradients (8 atoms, 180 k-points): 46 s on 4 vCPUs (Intel Xeon).", "r²SCAN+rVV10 single point (8 atoms, 180 k-points): 73 s on 4 vCPUs (Intel Xeon).", "Together these used 7.9 vCPU-minutes."]}}